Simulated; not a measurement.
{"formula": "HfZrTiAg", "space_group": "P4mm", "property": "orbital make-up of the electronic states", "method": {"name": "r²SCAN, with Löwdin's projections of the states", "program": "our DFT code", "known_error": "In our tests on 61 crystals, our DFT code and VASP agreed within 0.05 eV on a centre and 1 point on a share nine times in ten, but another choice of orbitals often changes a share by 10 to 60% of itself, and typically moves a centre by 0.1 eV, or by 0.3 for an early metal's d and 0.7 for a metal's p."}, "notes": ["Our DFT code projects the states on free atoms' orbitals, made orthogonal by Löwdin's method, and our own script averages over energy, so counts and shares are approximate.", "A shell's centre is the mean energy of the middle 80% of its filled states, over all its element's atoms, and its marks are the means around their 10% and 90% points. Its count includes its share of the bonds, so a formally empty shell has one too.", "Energies are from the Fermi level, and states are counted down to −12 eV, or −17 for Hf 5d, Zr 4d and Ti 3d. A shell may have gaps between its marks, so its centre is a mean and needn't be a level. Weight in a distant band can pull a mark far out, and the centre too.", "Densities of states are of both spins, and are converged to about 5%, except beside narrow peaks and in dips. Those at the Fermi level are averaged over about 0.1 eV, so beside a steep edge they take in its tail.", "The rest of the states lies in shells that aren't named, such as most elements' outer s, or in no orbital, as between the atoms. Most metals' empty p shells aren't projected on, so their neighbours' counts and shares take in part of that weight.", "These states are calculated without spin–orbit coupling, which would split Hf 5d."], "structure": {"cell": {"a": 3.094, "c": 8.274}, "sites": [["Hf", "1a", 0, 0, 0], ["Zr", "1a", 0, 0, 0.4926], ["Ti", "1b", 0.5, 0.5, 0.2397], ["Ag", "1b", 0.5, 0.5, 0.752]], "relaxed_in": "r²SCAN", "starting_structure": "a calculated one from the Alexandria database"}, "values": {"filled_shells": {"Hf 5d": {"electrons_per_atom": 3.2, "centre_eV": -1.59, "lower_mark_eV": -4.4, "upper_mark_eV": -0.4}, "Zr 4d": {"electrons_per_atom": 3.3, "centre_eV": -1.36, "lower_mark_eV": -3.7, "upper_mark_eV": -0.3}, "Ti 3d": {"electrons_per_atom": 2.8, "centre_eV": -1.21, "lower_mark_eV": -2.3, "upper_mark_eV": -0.4}, "Ag 4d": {"electrons_per_atom": 9.7, "centre_eV": -5.4, "lower_mark_eV": -6.0, "upper_mark_eV": -4.3}}, "states_at_the_fermi_level_per_eV_per_atom": 0.72, "mean_states_per_eV_per_atom_in_ranges_from_the_fermi_level": {"−1.5 to 0 eV": 1.08, "−0.3 to 0 eV": 0.76, "0 to 0.3 eV": 0.87, "0 to 1.5 eV": 1.14}, "shares_at_the_fermi_level_percent": {"Zr 4d": 34, "Hf 5d": 26, "Ti 3d": 19, "Ag 4d": 1, "the rest": 20}, "states_at_the_fermi_level_per_eV_per_atom_of_its_element": {"Hf 5d": 0.74, "Zr 4d": 0.99, "Ti 3d": 0.55, "Ag 4d": 0.035}}, "ground_state": {"method": "r²SCAN", "program": "our DFT code", "energy_above_hull_meV_per_atom": 40, "magnetic_order": "none"}, "notes_on_the_results": {"notes": ["Within 1.5 eV of the Fermi level the density of states, per eV and atom and averaged over about 0.1 eV, is highest (1.76) at +1.15 eV. Within 1.5 eV of the Fermi level it is lowest (0.58) at +0.40 eV."]}, "run_times": {"this_property": ["Our DFT code, r²SCAN single point with density of states (4 atoms, 605 k-points, 3,528-point k-mesh for the density of states): 41 s on 4 vCPUs (AMD EPYC)."]}}